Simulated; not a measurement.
{"formula": "Rb3MnH5", "space_group": "I4/mcm", "property": "refractive index and optical absorption", "method": {"name": "r²SCAN by independent particles, moved to HSE06's gap, without excitons, local fields, phonons or spin–orbit coupling", "program": "dft", "known_error": "We have no test on magnets, and in our tests on 54 other crystals with direct gaps over 1.2 eV, it missed the refractive index measured below the gap by 3% on average."}, "notes": ["In a magnet one shift for all transitions is crude, and those within an ion's own shell, which colour many such crystals, are missing.", "The onsets share the error of HSE06's gap. In our tests on 44 magnetic insulators of 3d metals, HSE06 missed the measured gap, mostly an edge of absorption, by 0.7 eV on average, and was usually too wide.", "The remaining notes are on the crystal's structure and ground state.", "r²SCAN can choose the wrong magnetic order, or give one to a crystal that really has none."], "caution": "The crystal's structure or ground state is in some doubt; see the notes after the results.", "values": {"refractive_index_at_long_wavelengths": 1.66, "electronic_permittivity": 2.76, "refractive_index_at_589_nm": 1.71, "refractive_index_at_589_nm_by_polarisation": {"across c": 1.7, "along c": 1.71}, "birefringence_at_long_wavelengths": 0.01, "birefringence_at_589_nm": 0.009, "abbe_number": 20, "onset_of_direct_absorption_at_1_per_μm_eV": 4.02, "onset_above_band_gap_eV": 0.18, "onset_of_direct_absorption_at_10_per_μm_eV": 4.22, "direct_absorption_at_589_nm_per_μm": 0, "efficiency_of_an_ideal_solar_cell_0.5_μm_thick_by_direct_absorption_percent": 0.1}, "structure": {"cell": {"a": 7.91, "c": 12.045}, "sites": [["Rb", "4a", 0, 0, 0.25], ["Rb", "8h", 0.1814, 0.6814, 0], ["Mn", "4b", 0, 0.5, 0.25], ["H", "4c", 0, 0, 0], ["H", "16l", 0.125, 0.625, 0.3393]], "relaxed_in": "r²SCAN", "starting_structure": "a calculated one from the Materials Project"}, "ground_state": {"method": "r²SCAN", "program": "dft", "energy_above_hull_meV_per_atom": 0, "magnetic_order": "antiferromagnetic"}, "notes_on_the_results": {"notes": ["Every transition is moved up by 1.03 eV, which makes the least direct gap 3.84 eV, as in HSE06. That is also its band gap.", "The transition across r²SCAN's least direct gap, at Γ, is weak: its Kane energy 2|p|²/m is 0.19 eV, as a mean over polarisations (0.00 across c and 0.57 along c). The first transition at that point whose mean Kane energy is 1 eV or more lies 1.15 eV higher.", "Some polarisation reaches 1 per μm at 3.87 eV, and at 4.07 eV all of them do, a spread of 0.19 eV. By axis, it is first reached at 4.07 eV across c and 3.87 eV along c.", "Up to 11 eV, the mean ε₂, smoothed, has peaks of 1.9 at 4.4 eV, 3.7 at 6.0 eV, 3.9 at 7.5 eV and 2.2 at 8.5 eV.", "The remaining notes are on the crystal's structure and ground state.", "Without a U, the gap in r²SCAN of a compound with moments on an open d shell can be several times too narrow."]}, "run_times": {"this_property": ["HSE06 single point with band energies (18 atoms, 3×3×3 k-mesh, bands at 4 k-points, spin-polarised): 54 s on 16 vCPUs (AMD EPYC).", "r²SCAN single point with independent-particle optics, 2 runs (18 atoms, 5×5×5 k-mesh, spin-polarised): 33 s (1 k-point for the optics, 44 empty bands) and 3.1 min (82 empty bands) on 16 vCPUs (AMD EPYC).", "Together these used 73 vCPU-minutes."]}}